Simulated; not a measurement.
{"formula": "V2CrRh9", "space_group": "P4/mmm", "property": "plasma frequency and Fermi velocity", "method": {"name": "r²SCAN", "program": "The DFT code and BoltzTraP2 26.3.1", "known_error": "In our tests on 28 metals, its plasma frequencies missed the measured ones by 13% in the median and were mostly too high, most of all in the magnets Fe and FeSn, at 1.7 and 2.6 times the measured."}, "notes": ["BoltzTraP2 interpolated the bands from 767 irreducible k-points. The sums over the Fermi surface are at 300 K, without spin–orbit coupling. The plasma frequency is Drude's, unscreened. All electrons are taken to have one mean free path λ, which isn't calculated. Correlations that make electrons heavier are left out.", "These are the figures of the magnetic order that is given, and can change much with that order.", "The remaining notes are on the crystal's structure and ground state.", "r²SCAN puts the magnetic metals Cr, Fe and Co too low in energy beside many of their compounds, so one that has been made can seem unstable, most of all where that element is among its competing phases.", "r²SCAN can give a metal moments that are too large, or that the real one lacks, and can choose the wrong order."], "caution": "The crystal's structure or ground state is in some doubt; see the notes after the results.", "structure": {"cell": {"a": 3.779, "c": 11.328}, "sites": [["V", "2g", 0, 0, 0.3318], ["Cr", "1a", 0, 0, 0], ["Rh", "1c", 0.5, 0.5, 0], ["Rh", "2e", 0, 0.5, 0.5], ["Rh", "2h", 0.5, 0.5, 0.3344], ["Rh", "4i", 0, 0.5, 0.1692]], "relaxed_in": "r²SCAN", "starting_structure": "a calculated one from the Alexandria database"}, "values": {"plasma_frequency_eV": 4.94, "rms_fermi_velocity_1e5_m_per_s": 4.01, "resistivity_times_mean_free_path_1e-16_ohm_m2": 9.0, "lowest_plasma_frequency_eV": 4.43, "highest_plasma_frequency_eV": 5.18, "resistivity_times_mean_free_path_along_best_axis_1e-16_ohm_m2": 8.24, "resistivity_times_mean_free_path_along_worst_axis_1e-16_ohm_m2": 11.0, "spin_polarisation_of_current_percent": -12}, "ground_state": {"method": "r²SCAN", "program": "dft", "energy_above_hull_meV_per_atom": 14, "magnetic_order": "ferromagnetic", "kind_of_order_is_decided_in_this_method": false}, "notes_on_the_results": {"notes": ["The plasma frequency is 5.18 eV in the ab plane and 4.43 along c, with a root mean square of 4.94.", "The resistivity times λ is 8.24 × 10⁻¹⁶ Ω m² in the ab plane and 11.0 along c, with a harmonic mean of 9.00.", "The mean plasma frequency is 3.27 eV for the majority spin and 3.70 eV for the minority spin, which add in squares. In these sums the two spins have 0.50 and 0.28 states per eV and atom, with root-mean-square velocities of 3.32 and 5.02 × 10⁵ m/s. With one relaxation time, the current's spin polarisation is 12%, in favour of the minority spin.", "The remaining notes are on the crystal's structure and ground state.", "The magnetic order is undecided, since the lowest states are too close to rank with confidence."]}, "run_times": {"this_property": ["r²SCAN single point with band energies, 8 runs (12 atoms, 648 k-points, spin-polarised): from 14 s (bands at 56 k-points) to 39 s (bands at 320 k-points) on 16 vCPUs (AMD EPYC), summing to 4.2 min.", "BoltzTraP2, band interpolation and Boltzmann transport, 4 runs (12 atoms, 30 bands): from 6 s (56 irreducible k-points) to 22 s (767 irreducible k-points) on 4 vCPUs (AMD EPYC), summing to 46 s.", "Together these used 69 vCPU-minutes."]}}